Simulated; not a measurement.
{"formula": "Ba6Sb2PN", "space_group": "P2_1/c", "property": "band gap under pressure", "method": {"name": "r²SCAN+rVV10, from cells of slightly less and more volume with the shape and atoms relaxed, at 0 K", "program": "dft", "known_error": "In our tests of r²SCAN on nine mostly stiff crystals without moments, the gap's dE/d ln V was on average 1.0 eV from the measured one and its dE/dP 7 meV per GPa, though a soft crystal's error per GPa can be many times that."}, "notes": ["The slopes leave out spin–orbit coupling, which can change them.", "The remaining notes are on the crystal's structure and ground state.", "Without spin–orbit coupling, a narrow gap in r²SCAN+rVV10 of a compound of Sb, Te, Hg or Tl can be too wide as well as too narrow."], "structure": {"cell": {"a": 7.938, "b": 8.264, "c": 13.902, "beta": 124.57}, "sites": [["Ba", "4e", 0.1838, 0.0258, 0.265], ["Ba", "4e", 0.2566, 0.6872, 0.0422], ["Ba", "4e", 0.36, 0.2144, 0.0447], ["Sb", "4e", 0.2666, 0.0564, 0.7504], ["P", "2a", 0, 0, 0], ["N", "2d", 0.5, 0, 0.5]], "relaxed_in": "r²SCAN+rVV10", "starting_structure": "a calculated one from the Alexandria database"}, "values": {"gap_slope_with_pressure_meV_per_GPa": -40.4, "gap_slope_with_log_volume_eV": 1.38, "least_direct_gap_slope_with_log_volume_eV": 1.38, "hydrostatic_bulk_modulus_GPa": 34.1}, "ground_state": {"method": "r²SCAN+rVV10", "program": "dft", "energy_above_hull_meV_per_atom": 64, "band_gap_eV": 0.89, "band_gap_with_spin_orbit_eV": 0.87, "magnetic_order": "none"}, "notes_on_the_results": {"notes": ["With 2% less and more volume (steps of 0.02 in ln V), and the shape and atoms relaxed, the pressure changes by +0.71 and −0.66 GPa, which is a bulk modulus of 34.1 GPa. Each 1% of volume changes a by 0.38%, b by 0.35% and c by 0.31%, and the angles too.", "The r²SCAN+rVV10 gap changes by −28 meV when squeezed and by +27 meV when stretched, so dE/d ln V is 1.38 eV and dE/dP is −40.4 meV per GPa.", "The gap stays direct, so the least direct gap has nearly the same slope."]}, "run_times": {"this_property": ["r²SCAN+rVV10 relaxation in a fixed cell, 7 runs (20 atoms, 60 k-points): from 12 s (1 step) to 81 s (3 steps) on 16 vCPUs, summing to 5.4 min.", "r²SCAN+rVV10 single point with band energies, 3 runs (20 atoms, 36 k-points, bands at 21 k-points): 20 to 50 s each on 16 vCPUs (Intel Xeon), summing to 98 s.", "Together these used 1.9 vCPU-hours."]}}